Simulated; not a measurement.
{"series": "added O (1/2 for each (1×1) cell), on bare fcc (100) faces of the class: metal", "what_changes": "the material, and with it the slab's cell and thickness", "about": "These values are gathered from the members' own records, and the series may have further members that aren't given here. A pair of members is compared in the methods that have both. The methods disagree on it if two put it in opposite orders, each by more than any stated margin, and it's otherwise too close to tell if one is within that margin. Signs are counted likewise. A percentage is null where the mean size is within the margin. Agreement between methods doesn't show that they're right.", "quantities": [{"quantity": "the mean energy of 1/2 O₂(g) → O(surface), in eV", "methods_and_checks": [{"for": ["bare Ag(100), at 6.0 per nm²", "bare Al(100), at 6.3 per nm²", "bare Au(100), at 5.9 per nm²", "bare Cu(100), at 7.9 per nm²", "bare Ir(100), at 6.8 per nm²", "bare Pd(100), at 6.6 per nm²", "bare Rh(100), at 7.0 per nm²"], "about": "r²SCAN+rVV10, on the lowest structures that a search on learned potentials and DFT's relaxations found. A mean or a change counts from the starting surface. RPBE and rev-vdW-DF2 are single points on the r²SCAN+rVV10 structures and lattice, and of those only rev-vdW-DF2 has dispersion. The cell keeps the untreated lattice, so a modified layer can be strained. Energies have no zero-point, thermal or spin–orbit terms, and none is a barrier. Against measurements, r²SCAN+rVV10 overbound atoms on metals by a mean 12% of their bonds (28% for halogens), where RPBE erred by 5%, and its shifts of levels were off by 38%. Both missed our marks."}, {"for": ["bare Ni(100), at 8.3 per nm²"], "about": "r²SCAN+rVV10, on the lowest structures that a search on learned potentials and DFT's relaxations found. A mean or a change counts from the starting surface. The cell keeps the untreated lattice, so a modified layer can be strained. Energies have no zero-point, thermal or spin–orbit terms, and none is a barrier. Against measurements, r²SCAN+rVV10 overbound atoms on metals by a mean 12% of their bonds (28% for halogens), where RPBE erred by 5%, and its shifts of levels were off by 38%. Both missed our marks."}], "members": [{"member": "bare Ag(100), at 6.0 per nm²", "note": "The added atoms lie on the surface, and break none of its back bonds.", "r²SCAN+rVV10": -0.85, "RPBE": -0.15, "rev-vdW-DF2": -0.65}, {"member": "bare Al(100), at 6.3 per nm²", "note": "Back bonds broken in the cell: 18. Added atoms that lie beneath a neighbour: 0. Atoms other than H, N, O, S and halogens that lie over 1.2 Å from the starting places that they best match: 4 Al (up to 1.5 Å). New bonds among the surface's own atoms: 4 Al–Al.", "r²SCAN+rVV10": -4.81, "RPBE": -4.17, "rev-vdW-DF2": -4.71}, {"member": "bare Au(100), at 5.9 per nm²", "note": "Back bonds broken in the cell: 16. Added atoms that lie beneath a neighbour: 0. Atoms other than H, N, O, S and halogens that lie over 1.2 Å from the starting places that they best match: 4 Au (up to 1.9 Å).", "r²SCAN+rVV10": -0.52, "RPBE": -0.04, "rev-vdW-DF2": -0.45}, {"member": "bare Cu(100), at 7.9 per nm²", "note": "The added atoms lie on the surface, and break none of its back bonds.", "r²SCAN+rVV10": -2.07, "RPBE": -1.3, "rev-vdW-DF2": -1.81}, {"member": "bare Ir(100), at 6.8 per nm²", "note": "The added atoms lie on the surface, and break none of its back bonds.", "r²SCAN+rVV10": -2.2, "RPBE": -1.66, "rev-vdW-DF2": -2.12}, {"member": "bare Ni(100), at 8.3 per nm²", "note": "The added atoms lie on the surface, and break none of its back bonds. Its own record lists a doubt.", "r²SCAN+rVV10": -2.68, "RPBE": -1.92, "rev-vdW-DF2": -2.41}, {"member": "bare Pd(100), at 6.6 per nm²", "note": "Back bonds broken in the cell: 16. Added atoms that lie beneath a neighbour: 4. Atoms other than H, N, O, S and halogens that lie over 1.2 Å from the starting places that they best match: 8 Pd (up to 1.5 Å). With so many moved, another matching of the atoms could give far fewer broken and new bonds. New bonds among the surface's own atoms: 4 Pd–Pd. Its own record lists a doubt.", "r²SCAN+rVV10": -1.34, "RPBE": -0.74, "rev-vdW-DF2": -1.22}, {"member": "bare Rh(100), at 7.0 per nm²", "note": "The added atoms lie on the surface, and break none of its back bonds. Its own record lists a doubt.", "r²SCAN+rVV10": -2.16, "RPBE": -1.59, "rev-vdW-DF2": -2.06}], "agreement": {"margin": 0.03, "all methods": {"on_each_member's_sign": {"agree": 8, "disagree": 0}, "on_each_pair's_order": {"agree": 28, "disagree": 0}}, "RPBE against r²SCAN+rVV10": {"on_each_member's_sign": {"agree": 8, "disagree": 0}, "on_each_pair's_order": {"agree": 28, "disagree": 0}, "mean_difference": 0.633, "mean_absolute_difference_as_percent_of_the_mean_size": 30.4, "mean_absolute_difference_in_changes_between_members_as_percent_of_their_mean_size": 8.5}, "rev-vdW-DF2 against r²SCAN+rVV10": {"on_each_member's_sign": {"agree": 8, "disagree": 0}, "on_each_pair's_order": {"agree": 28, "disagree": 0}, "mean_difference": 0.15, "mean_absolute_difference_as_percent_of_the_mean_size": 7.2, "mean_absolute_difference_in_changes_between_members_as_percent_of_their_mean_size": 6.3}}}, {"quantity": "the change of the work function, in eV", "methods_and_checks": [{"for": ["bare Ag(100), at 6.0 per nm²", "bare Cu(100), at 7.9 per nm²", "bare Ir(100), at 6.8 per nm²", "bare Rh(100), at 7.0 per nm²"], "about": "r²SCAN+rVV10, on the lowest structures that a search on learned potentials and DFT's relaxations found. A mean or a change counts from the starting surface. RPBE and rev-vdW-DF2 are single points on the r²SCAN+rVV10 structures and lattice, and of those only rev-vdW-DF2 has dispersion. The cell keeps the untreated lattice, so a modified layer can be strained. Energies have no zero-point, thermal or spin–orbit terms, and none is a barrier. Against measurements, r²SCAN+rVV10 overbound atoms on metals by a mean 12% of their bonds (28% for halogens), where RPBE erred by 5%, and its shifts of levels were off by 38%. Both missed our marks."}, {"for": ["bare Al(100), at 6.3 per nm²", "bare Au(100), at 5.9 per nm²", "bare Pd(100), at 6.6 per nm²"], "about": "r²SCAN+rVV10, on the lowest structures that a search on learned potentials and DFT's relaxations found. A mean or a change counts from the starting surface. RPBE and rev-vdW-DF2 are single points on the r²SCAN+rVV10 structures and lattice, and of those only rev-vdW-DF2 has dispersion. The cell keeps the untreated lattice, so a modified layer can be strained. Energies have no zero-point, thermal or spin–orbit terms, and none is a barrier. Against measurements, r²SCAN+rVV10 overbound atoms on metals by a mean 12% of their bonds (28% for halogens), where RPBE erred by 5%, and its shifts of levels were off by 38%. Both missed our marks. A rebuilt layer's shift of levels depends on the structure that its search ended in, which all the methods share. In 76 such layers a second search moved it by a mean 22% (0.24 eV) in r²SCAN+rVV10, and by up to 2 eV, with a change of sign. It moved 78 plain overlayers' shifts by a mean 4%, and seven of those by 0.05 to 0.5 eV."}, {"for": ["bare Ni(100), at 8.3 per nm²"], "about": "r²SCAN+rVV10, on the lowest structures that a search on learned potentials and DFT's relaxations found. A mean or a change counts from the starting surface. The cell keeps the untreated lattice, so a modified layer can be strained. Energies have no zero-point, thermal or spin–orbit terms, and none is a barrier. Against measurements, r²SCAN+rVV10 overbound atoms on metals by a mean 12% of their bonds (28% for halogens), where RPBE erred by 5%, and its shifts of levels were off by 38%. Both missed our marks."}], "members": [{"member": "bare Ag(100), at 6.0 per nm²", "r²SCAN+rVV10": 0.83, "RPBE": 0.75, "rev-vdW-DF2": 0.76}, {"member": "bare Al(100), at 6.3 per nm²", "r²SCAN+rVV10": -0.46, "RPBE": -0.43, "rev-vdW-DF2": -0.34}, {"member": "bare Au(100), at 5.9 per nm²", "r²SCAN+rVV10": 0.52, "RPBE": 0.48, "rev-vdW-DF2": 0.46}, {"member": "bare Cu(100), at 7.9 per nm²", "r²SCAN+rVV10": 0.77, "RPBE": 0.68, "rev-vdW-DF2": 0.72}, {"member": "bare Ir(100), at 6.8 per nm²", "r²SCAN+rVV10": 0.68, "RPBE": 0.63, "rev-vdW-DF2": 0.63}, {"member": "bare Ni(100), at 8.3 per nm²", "note": "Its own record lists a doubt.", "r²SCAN+rVV10": 0.72, "RPBE": 0.63, "rev-vdW-DF2": 0.65}, {"member": "bare Pd(100), at 6.6 per nm²", "note": "Its own record lists a doubt.", "r²SCAN+rVV10": 0.56, "RPBE": 0.46, "rev-vdW-DF2": 0.44}, {"member": "bare Rh(100), at 7.0 per nm²", "note": "Its own record lists a doubt.", "r²SCAN+rVV10": 0.57, "RPBE": 0.5, "rev-vdW-DF2": 0.48}], "agreement": {"margin": 0.03, "RPBE against r²SCAN+rVV10": {"on_each_member's_sign": {"agree": 8, "disagree": 0}, "on_each_pair's_order": {"agree": 24, "disagree": 0, "too_close_to_tell": 4}, "mean_difference": -0.0612, "mean_absolute_difference_as_percent_of_the_mean_size": 10.8, "mean_absolute_difference_in_changes_between_members_as_percent_of_their_mean_size": 11.9}, "rev-vdW-DF2 against r²SCAN+rVV10": {"on_each_member's_sign": {"agree": 8, "disagree": 0}, "on_each_pair's_order": {"agree": 24, "disagree": 0, "too_close_to_tell": 4}, "mean_difference": -0.0488, "mean_absolute_difference_as_percent_of_the_mean_size": 12.3, "mean_absolute_difference_in_changes_between_members_as_percent_of_their_mean_size": 17.9}}}]}